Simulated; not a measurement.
{"formula": "Ni2PdTiO6", "space_group": "R3", "property": "piezoelectric response", "method": {"name": "r²SCAN+U (U = 2.4 eV on Ni and 1.4 eV on Ti), from the Berry phases and stresses of strained cells, the Born charges and the vibrations at Γ, at 0 K, with those charges from Berry phases, and with the electronic permittivity in HSE06, in its magnetic order", "program": "dft", "known_error": "In our tests of r²SCAN on three crystals like wurtzite, d₃₃ was 2 to 20% from the measured one, and a soft crystal's coefficients, or those whose electrons' and atoms' parts largely cancel, can be much further off; none of those tests was on a magnet."}, "notes": ["Perturbation theory here doesn't take r²SCAN with spin, so the electronic permittivity, on which k² and g rest in part, is HSE06's. In our tests HSE06's electronic permittivity was 5% below the measured one in MnO, and 7 to 25% below PBEsol+U's in four oxides.", "The coefficients are the independent ones of one domain, in Voigt's notation, with x along a and y in the plane of a and b. e is for a held strain, and d for a free crystal. Both change sign in the inverted crystal.", "The remaining notes are on the crystal's structure and ground state.", "In our tests on oxides of divalent Mn or Ni, the gap in r²SCAN with a U was mostly too narrow, by up to 1.8 eV.", "r²SCAN+U can choose the wrong magnetic order, or give one to a crystal that really has none."], "structure": {"cell": {"a": 5.054, "c": 13.764}, "sites": [["Ni", "3a", 0, 0, 0], ["Ni", "3a", 0, 0, 0.4931], ["Pd", "3a", 0, 0, 0.6936], ["Ti", "3a", 0, 0, 0.2019], ["O", "9b", 0.0315, 0.6852, 0.2658], ["O", "9b", 0.037, 0.3549, 0.7672]], "relaxed_in": "r²SCAN+U (U = 2.4 eV on Ni and 1.4 eV on Ti)", "starting_structure": "a calculated one from the Alexandria database"}, "values": {"largest_longitudinal_e_C_per_m2": 1.54, "largest_longitudinal_d_pC_per_N": 6.5, "largest_shear_d_pC_per_N": 12.6, "size_of_hydrostatic_d_pC_per_N": 3.3, "largest_longitudinal_g_mV_m_per_N": 29.2, "largest_thickness_coupling_k2_percent": 3.1, "largest_shear_thickness_coupling_k2_percent": 6.5, "largest_clamped_film_e31f_C_per_m2": 1.27, "largest_harvesting_figure_GPa": 7.5, "e_C_per_m2": {"e11": -0.06, "e14": -0.61, "e15": 1.14, "e22": 0.42, "e31": 0.32, "e33": 1.33}, "d_pC_per_N": {"d11": -1.4, "d14": -6.6, "d15": 10.9, "d22": 2.5, "d31": -1.2, "d33": 5.8}, "elastic_constants_GPa": {"C11": 336, "C12": 153, "C13": 158, "C33": 296, "C44": 106, "C14": -5.0, "C15": 14.8}}, "ground_state": {"method": "r²SCAN+U", "program": "dft", "energy_above_hull_meV_per_atom": 53, "magnetic_order": "ferrimagnetic"}, "notes_on_the_results": {"notes": ["The longitudinal e is largest in size along (x, y, z) = (0.00, 0.69, 0.72), at +1.54 C/m². Of that, +0.08 comes from the electrons with the atoms held, and +1.46 from the atoms' shifts.", "A plate's most nearly longitudinal thickness vibration has a coupling k² of up to 3.1%, with the plate's normal along (x, y, z) = (0.12, 0.66, 0.74). Along it, the static permittivity with the cell held is 23.7, and the stiffness against stretching is 338 GPa. A shear thickness vibration's k² is up to 6.5%, with the normal along (x, y, z) = (1.00, 0.00, 0.09). Its motion is along (x, y, z) = (−0.16, −0.34, 0.93), with an e of 1.20 C/m² in size and a stiffness at zero field of 103 GPa. The static permittivity along that normal is 23.0.", "In a film that its substrate holds in the plane, the transverse coefficient e₃₁,f, which is the charge on its faces for a stretch in the plane, is up to 1.27 C/m² in size, with the film's normal along (x, y, z) = (0.24, 0.87, 0.44). With that normal, e₃₁,f is −1.27 C/m² for a stretch along (x, y, z) = (0.81, 0.07, −0.58), against −0.18 for one across that. Of the −1.27, +0.18 comes from the electrons with the atoms held, and −1.45 from the atoms' shifts. The harvesting figure e₃₁,f²/ε is up to 7.5 GPa, with the normal along (x, y, z) = (0.24, 0.87, 0.44), where the film's relative permittivity is 24.3.", "In size, the largest longitudinal d is 6.5 pC/N, along (x, y, z) = (0.12, 0.72, 0.68). The largest voltage coefficient g of a plate with electrodes on its faces, which is d over the free crystal's permittivity, both along its normal, is 29.2 mV m/N, along (x, y, z) = (0.12, 0.73, 0.68). The largest shear coefficient of any cut is 12.6 pC/N in size, with the field along (x, y, z) = (−0.42, 0.89, 0.16), and the shear in a plane that contains the field. The hydrostatic coefficient, which is the polarisation that an equal pressure on all sides gives, is 3.3 pC/N in size. For a field along the polar axis, in whichever sense gives the larger result, the least of the three principal strain coefficients is −1.2 pC/N.", "For comparison, the crystal was relaxed again and calculated wholly in PBEsol, with a U of 6.2 eV on Ni. Its volume there is 0.6% smaller. Its gap on the k-mesh is then 1.07 eV. That gives a largest longitudinal e of 1.66 C/m² and d of 7.2 pC/N. That relaxation, and any run in PBEsol with phonons or Berry phases, count in this record's times, but not in its values.", "The remaining notes are on the crystal's structure and ground state.", "Its opposed Ni moments are equal, as in an antiferromagnet, and it counts as ferrimagnetic only because no symmetry relates their sites."]}, "run_times": {"this_property": ["r²SCAN+U finite-difference Γ-point phonons with their ground state (10 atoms, 6×6×6 k-mesh, spin-polarised): 2.5 min on 16 vCPUs (AMD EPYC).", "r²SCAN+U single point with Berry-phase polarisation, 25 runs (10 atoms, spin-polarised): from 14 s to 46 s (both of those: 8×8×8 k-mesh) on 16 vCPUs (AMD EPYC), summing to 13 min.", "r²SCAN+U single point with Berry-phase polarisation (10 atoms, 7×7×7 k-mesh, spin-polarised): 34 s on 4 vCPUs (AMD EPYC).", "HSE06 single point (10 atoms, 98 k-points, spin-polarised): 30 s on 16 vCPUs (AMD EPYC).", "HSE06 DFPT permittivity and Born charges with their ground state (10 atoms, 98 k-points, further k-points of its own for the field's response, spin-polarised): 2.0 min on 32 vCPUs (AMD EPYC).", "PBEsol+U single point, 2 runs (10 atoms, spin-polarised): 12 s (98 k-points) and 27 s (432 k-points) on 4 vCPUs (AMD EPYC).", "PBEsol+U relaxation (10 atoms, 98 k-points, spin-polarised, 5 steps): 18 s on 4 vCPUs (AMD EPYC).", "PBEsol+U single point with band energies (10 atoms, 432 k-points, bands at 93 k-points, spin-polarised): 11 s on 16 vCPUs (AMD EPYC).", "PBEsol+U single point with band energies, 2 runs (10 atoms, 432 k-points, spin-polarised): 27 s (bands at 38 k-points) and 27 s (bands at 15 k-points) on 4 vCPUs (AMD EPYC).", "PBEsol+U DFPT Γ-point phonons, permittivity and Born charges with their ground state (10 atoms, 6×6×6 k-mesh, further k-points of its own for the field's response, spin-polarised): 51 s on 16 vCPUs (AMD EPYC).", "PBEsol+U single point with Berry-phase polarisation (10 atoms, 7×7×7 k-mesh, spin-polarised): 17 s on 4 vCPUs (AMD EPYC).", "PBEsol+U single point with Berry-phase polarisation, 4 runs (10 atoms, 7×7×7 k-mesh, spin-polarised): 15 to 20 s each on 16 vCPUs (AMD EPYC), summing to 67 s.", "Together these used 6.2 vCPU-hours."]}}